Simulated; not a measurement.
{"material": "amorphous SiO₂/largely crystalline HfO₂ with an oxide layer of 50% Ce and 50% Cs, at 3.6×10¹⁴ cations/cm²", "family": "thinner and thicker dipole layers between amorphous silica and largely crystalline hafnia", "design": {"dopant": "Ce", "codopant": "Cs", "share": 50, "cations": 4}, "added_cations_1e14_per_cm2": {"Ce": 1.81, "Cs": 1.81}, "method": "Learned potentials made this structure. NEP89 quenched the two films, and PET-MAD relaxed them, and then, with every mass set to 25 u, melted the middle of the stack at 5000 K, held it at 3200 K for 4.5 ps, cooled it to 1400 K in 9 ps and then to 100 K, and relaxed it. r²SCAN at 500 eV (PAW, Γ point, dipole correction) then relaxed it for up to 12 steps, towards 0.12 eV/Å. Atoms tagged 0 stayed where the potentials put them, and those tagged 2 moved as one body. The undoped stacks' and crystalline oxides' values were calculated beforehand in the DFT code, with the same PAW files. A threshold shift is the vacuum step of a blank, which is the same stack with a layer of HfO₂, less this stack's. The blank's layer has as many cations as this one. What HSE06 adds to the blank is taken from a blank with eight. No cell was tested for whether bonds still join the silica to the hafnia.", "check_against_measurements": "At this dose the method failed its check. With La, Al and Y, mean shifts from the blank were 0.165 V off, where predicting no shift gives 0.166, though the three came out in the measured order. From the stack with no layer, which wasn't the check's zero, they were 0.05 V off. The measured values were interpolated or scaled from other doses, and the other elements and quantities are unchecked at this one. No measured shift was compared for Ce. No measured shift was compared for Cs.", "limits": "There is no silicon channel, gate metal or fixed charge, and the layer was put at the interface by hand. The potentials have no explicit long-range electrostatics. PET-MAD's energies favour large dipoles more than r²SCAN's do, so it probably exaggerates differences between layers. The slab's free faces can set its gap. The melt's height is fixed by an assumed volume for each oxide, which the added thickness mostly repeats.", "note": "This is one small glass. Its step scatters from glass to glass by 0.6 to 1.2 V, depending on the layer, so only the mean of many is a prediction. A state's shares are as the DFT code divides it among the atoms, and another division would give other shares.", "zero_of_the_shifts": "The blank only adds HfO₂ to HfO₂, which should shift nothing, yet its vacuum step lies 0.21 ± 0.05 V from that of the stack with no layer, for an unknown cause. So the zero of these shifts is unsure by about that much, and those from the blank were mostly more negative than the measured ones.", "threshold_shift_of_all_cells_V": {"mean": -0.886, "standard_error": 0.075, "cells": 119, "mean_from_the_stack_with_no_layer": -0.658}, "r2SCAN": {"vacuum_step_hafnia_less_silica_eV": 0.789, "slab_gap_eV": 1.229, "highest_filled_state_shares": {"O": 0.95, "Si": 0.0, "Hf": 0.05, "Cs": 0.0, "Ce": 0.0}, "lowest_empty_state_shares": {"O": 0.04, "Si": 0.0, "Hf": 0.0, "Cs": 0.0, "Ce": 0.96}, "threshold_shift_V": -2.457, "largest_force_left_eV_per_angstrom": 0.109, "dopants": {"Ce": {"effective_coordination_number": 3.25, "oxygen_bond_angstrom": 2.103, "share_of_its_oxygens_on_Si": 0.5, "share_of_its_oxygens_on_Hf": 0.5}, "Cs": {"effective_coordination_number": 9.04, "oxygen_bond_angstrom": 3.278, "share_of_its_oxygens_on_Si": 0.71, "share_of_its_oxygens_on_Hf": 0.33}}, "Si_O_Si_bridges": 45, "oxygens_on_one_Si": 6, "O_O_bonds": 0}, "structure_from_the_learned_potentials": {"cell_angstrom": [10.5, 10.5, 28.0], "elements": "O O O Si O O Si O O Si Si Si O O Si Si O Si O Si O Si Si Si O O Si O Si O O O Si Si O O Si O O Si O O Si O O O O O O O O O O Si O Si Si O O Si O O O O O O O O Si O O O O O O O Hf Hf Hf Hf Hf Hf O Hf O Hf O O O O Hf O Hf O O O Hf O O Hf O O O O O O Hf Hf O O O O Hf Hf O O O O O O O O O O Hf O O O O O Hf Hf Hf Hf O Hf O Hf O O O O O Hf O Cs Ce O O Ce Cs O O", "tags": "100100001000001110111101111100100010100001000010111100110001100001110101211222212111111212221122221122111111212121212111212221212211222212121221111111111", "positions_angstrom": [[1.207, 10.306, 12.413], [1.394, 6.51, 7.358], [8.62, 4.161, 5.101], [3.164, 6.812, 11.072], [8.257, 10.079, 8.64], [5.277, 7.773, 5.573], [3.845, 8.242, 6.14], [9.301, 0.424, 6.539], [5.386, 8.137, 10.226], [4.896, 7.31, 8.851], [1.675, 0.043, 8.726], [8.517, 4.153, 8.229], [9.757, 8.275, 7.272], [2.667, 0.768, 7.689], [7.999, 10.151, 10.218], [7.114, 3.814, 10.571], [5.762, 1.807, 12.491], [6.628, 7.547, 6.426], [6.742, 6.823, 12.192], [2.529, 9.945, 11.527], [4.364, 1.85, 10.029], [0.166, 6.22, 11.013], [4.367, 3.67, 6.144], [6.498, 8.289, 11.477], [9.305, 0.324, 10.926], [0.076, 6.927, 9.493], [9.548, 3.555, 12.27], [1.788, 5.992, 11.193], [2.022, 5.938, 5.976], [6.277, 7.185, 7.993], [7.893, 8.614, 10.709], [3.202, 4.806, 6.009], [3.911, 0.792, 6.679], [8.727, 9.536, 7.19], [6.503, 2.841, 9.418], [3.847, 7.892, 7.744], [10.188, 0.471, 12.324], [3.892, 2.138, 5.721], [4.679, 3.568, 7.733], [0.535, 7.675, 8.079], [0.061, 2.708, 6.27], [8.128, 3.071, 11.588], [7.195, 4.681, 5.771], [7.486, 8.92, 6.359], [1.434, 8.998, 8.322], [0.747, 5.16, 5.259], [9.264, 10.241, 13.437], [3.81, 9.864, 5.898], [3.851, 6.301, 9.63], [6.505, 0.322, 10.478], [5.594, 5.244, 14.064], [3.976, 0.062, 11.897], [7.202, 4.192, 7.309], [10.064, 4.243, 5.92], [9.918, 7.064, 12.122], [5.611, 5.673, 12.539], [5.148, 2.332, 8.661], [7.341, 6.294, 5.71], [0.371, 0.977, 8.525], [5.178, 0.996, 11.248], [2.167, 0.253, 10.185], [2.702, 7.331, 5.386], [9.688, 4.899, 7.372], [8.979, 2.593, 8.345], [5.714, 4.137, 5.293], [4.164, 6.348, 12.226], [5.934, 4.552, 11.384], [8.079, 4.793, 9.644], [9.943, 1.676, 7.394], [2.712, 8.368, 11.233], [5.21, 1.019, 7.675], [6.412, 9.318, 12.718], [10.006, 0.85, 22.899], [5.141, 8.241, 17.002], [8.695, 1.855, 15.465], [1.256, 3.243, 20.883], [3.009, 4.66, 21.364], [1.256, 1.998, 22.471], [8.262, 7.242, 22.474], [1.466, 6.351, 16.029], [6.508, 4.661, 21.364], [9.489, 0.838, 17.134], [2.92, 9.459, 19.25], [8.276, 8.787, 18.726], [7.12, 7.257, 15.128], [2.144, 10.38, 17.61], [6.934, 7.081, 18.772], [8.268, 8.492, 20.892], [1.6, 8.188, 17.22], [1.258, 5.771, 21.084], [10.009, 9.906, 21.377], [1.26, 8.492, 20.891], [1.191, 3.55, 18.688], [9.589, 7.24, 18.666], [10.012, 8.538, 22.854], [3.008, 8.54, 22.847], [8.258, 1.995, 22.469], [3.006, 3.293, 22.839], [10.354, 7.086, 15.07], [8.365, 5.548, 18.598], [10.007, 3.291, 22.844], [4.757, 0.522, 21.08], [9.778, 10.12, 19.047], [3.3, 6.528, 15.335], [5.076, 4.956, 17.053], [3.366, 6.805, 19.143], [5.03, 7.814, 18.931], [5.222, 6.43, 15.766], [4.76, 5.775, 21.076], [8.492, 5.004, 16.73], [6.505, 3.292, 22.835], [1.932, 1.751, 18.275], [3.006, 9.908, 21.373], [5.657, 0.023, 17.217], [3.013, 6.098, 22.892], [6.637, 4.514, 19.274], [8.26, 0.518, 21.085], [9.957, 4.542, 19.347], [0.937, 4.423, 15.589], [10.116, 2.738, 17.465], [3.007, 0.852, 22.895], [5.495, 1.872, 17.948], [1.255, 0.52, 21.086], [4.755, 3.248, 20.881], [6.507, 9.909, 21.373], [3.09, 4.119, 19.221], [6.509, 6.098, 22.892], [6.293, 9.624, 19.165], [8.263, 3.243, 20.883], [8.26, 5.771, 21.08], [9.578, 3.745, 15.692], [4.972, 3.654, 18.598], [4.756, 1.998, 22.465], [4.761, 7.244, 22.471], [10.008, 6.096, 22.897], [10.009, 4.658, 21.369], [9.245, 4.228, 13.69], [1.259, 7.243, 22.475], [3.762, 0.115, 16.631], [6.51, 8.54, 22.844], [0.533, 0.1, 16.376], [4.759, 8.497, 20.888], [6.505, 0.852, 22.893], [1.525, 7.396, 18.98], [1.314, 5.619, 17.916], [1.919, 3.65, 9.375], [8.72, 7.508, 13.951], [10.257, 4.597, 11.199], [7.872, 10.006, 17.11], [7.262, 0.764, 13.828], [3.562, 2.684, 14.831], [6.026, 0.562, 15.324], [10.372, 2.12, 12.456]]}, "structure_after_r2SCAN": {"cell_angstrom": [10.5, 10.5, 28.0], "elements": "O O O Si O O Si O O Si Si Si O O Si Si O Si O Si O Si Si Si O O Si O Si O O O Si Si O O Si O O Si O O Si O O O O O O O O O O Si O Si Si O O Si O O O O O O O O Si O O O O O O O Hf Hf Hf Hf Hf Hf O Hf O Hf O O O O Hf O Hf O O O Hf O O Hf O O O O O O Hf Hf O O O O Hf Hf O O O O O O O O O O Hf O O O O O Hf Hf Hf Hf O Hf O Hf O O O O O Hf O Cs Ce O O Ce Cs O O", "tags": "100100001000001110111101111100100010100001000010111100110001100001110101211222212111111212221122221122111111212121212111212221212211222212121221111111111", "positions_angstrom": [[1.247, 10.233, 12.396], [1.394, 6.51, 7.358], [8.62, 4.161, 5.101], [3.169, 6.765, 11.043], [8.257, 10.079, 8.64], [5.277, 7.773, 5.573], [3.845, 8.242, 6.14], [9.301, 0.424, 6.539], [5.368, 8.159, 10.204], [4.896, 7.31, 8.851], [1.675, 0.043, 8.726], [8.517, 4.153, 8.229], [9.757, 8.275, 7.272], [2.667, 0.768, 7.689], [8.012, 10.117, 10.219], [7.126, 3.771, 10.533], [5.742, 1.861, 12.425], [6.628, 7.547, 6.426], [6.722, 6.801, 12.123], [2.569, 9.896, 11.506], [4.37, 1.835, 10.014], [0.161, 6.179, 10.975], [4.367, 3.67, 6.144], [6.501, 8.276, 11.451], [9.356, 0.242, 10.892], [0.074, 6.911, 9.465], [9.576, 3.473, 12.16], [1.787, 5.957, 11.151], [2.022, 5.938, 5.976], [6.277, 7.185, 7.993], [7.888, 8.57, 10.652], [3.202, 4.806, 6.009], [3.911, 0.792, 6.679], [8.727, 9.536, 7.19], [6.519, 2.816, 9.372], [3.847, 7.892, 7.744], [10.242, 0.403, 12.285], [3.892, 2.138, 5.721], [4.679, 3.568, 7.733], [0.535, 7.675, 8.079], [0.061, 2.708, 6.27], [8.169, 2.962, 11.466], [7.195, 4.681, 5.771], [7.486, 8.92, 6.359], [1.434, 8.998, 8.322], [0.747, 5.16, 5.259], [9.299, 10.202, 13.388], [3.81, 9.864, 5.898], [3.869, 6.27, 9.599], [6.54, 0.333, 10.463], [5.65, 5.143, 13.98], [4.015, 0.016, 11.857], [7.202, 4.192, 7.309], [10.064, 4.243, 5.92], [9.891, 7.008, 12.059], [5.632, 5.631, 12.481], [5.148, 2.332, 8.661], [7.341, 6.294, 5.71], [0.371, 0.977, 8.525], [5.197, 0.978, 11.226], [2.182, 0.231, 10.18], [2.702, 7.331, 5.386], [9.688, 4.899, 7.372], [8.979, 2.593, 8.345], [5.714, 4.137, 5.293], [4.165, 6.274, 12.182], [5.95, 4.513, 11.325], [8.074, 4.791, 9.635], [9.943, 1.676, 7.394], [2.736, 8.326, 11.182], [5.21, 1.019, 7.675], [6.468, 9.329, 12.663], [10.097, 0.8, 22.667], [5.163, 8.206, 16.819], [8.714, 1.817, 15.284], [1.347, 3.193, 20.651], [3.1, 4.61, 21.132], [1.347, 1.948, 22.239], [8.353, 7.192, 22.242], [1.514, 6.339, 15.81], [6.599, 4.612, 21.132], [9.581, 0.759, 16.972], [3.081, 9.452, 19.006], [8.328, 8.725, 18.503], [7.107, 7.267, 14.968], [2.231, 10.303, 17.38], [7.0, 7.043, 18.547], [8.359, 8.442, 20.66], [1.658, 8.13, 17.035], [1.349, 5.721, 20.852], [10.1, 9.857, 21.145], [1.351, 8.442, 20.659], [1.276, 3.493, 18.484], [9.66, 7.193, 18.46], [10.103, 8.489, 22.621], [3.099, 8.491, 22.615], [8.348, 1.946, 22.237], [3.097, 3.243, 22.607], [10.401, 7.155, 14.927], [8.422, 5.499, 18.417], [10.098, 3.242, 22.612], [4.848, 0.472, 20.848], [9.849, 10.081, 18.79], [3.348, 6.516, 15.112], [5.106, 4.966, 16.916], [3.395, 6.755, 18.974], [5.06, 7.744, 18.741], [5.252, 6.414, 15.615], [4.85, 5.725, 20.844], [8.526, 4.974, 16.542], [6.596, 3.242, 22.603], [2.009, 1.703, 17.984], [3.097, 9.859, 21.141], [5.698, -0.045, 17.028], [3.104, 6.048, 22.66], [6.717, 4.449, 19.047], [8.351, 0.469, 20.853], [10.043, 4.498, 19.114], [0.952, 4.437, 15.32], [10.182, 2.68, 17.245], [3.098, 0.802, 22.663], [5.533, 1.813, 17.742], [1.346, 0.47, 20.854], [4.846, 3.199, 20.648], [6.598, 9.86, 21.14], [3.161, 4.062, 18.991], [6.6, 6.049, 22.659], [6.369, 9.58, 18.932], [8.354, 3.193, 20.651], [8.351, 5.722, 20.848], [9.624, 3.718, 15.548], [5.043, 3.59, 18.413], [4.847, 1.948, 22.233], [4.852, 7.195, 22.238], [10.099, 6.047, 22.664], [10.1, 4.608, 21.136], [9.206, 4.107, 13.562], [1.35, 7.194, 22.243], [3.822, 0.054, 16.364], [6.601, 8.491, 22.612], [0.591, 0.04, 16.144], [4.85, 8.447, 20.656], [6.596, 0.802, 22.661], [1.538, 7.289, 18.777], [1.387, 5.547, 17.676], [1.957, 3.589, 9.434], [8.751, 7.686, 13.895], [10.279, 4.538, 11.112], [7.942, 9.938, 16.864], [7.337, 0.9, 13.733], [3.573, 2.665, 14.758], [6.084, 0.597, 15.163], [10.43, 2.056, 12.348]]}, "run_times": ["melt and quench of 2 cells with the learned potential PET-MAD, 64 runs (153 atoms): 3,071 to 5,132 s each on 4 vCPUs (AMD EPYC, Intel Xeon).", "r²SCAN relaxation, 125 runs (153 atoms): 310 to 4,930 s each on 16 vCPUs (AMD EPYC, Intel Xeon).", "HSE06 single point, 4 runs (153 atoms): 398 to 984 s each on 16 vCPUs (AMD EPYC, Intel Xeon).", "r²SCAN relaxation, with no result as it passed its time limit: 21,604 s on 16 vCPUs (AMD EPYC)."]}